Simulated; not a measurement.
{"formula": "TmPtGa", "space_group": "Pnma", "property": "Bader charges", "method": {"name": "r²SCAN, with Bader's analysis of the density", "program": "our DFT code", "known_error": "In our tests on ten compounds of lanthanides with 4f in the core, our DFT code's charge on the lanthanide was 0.03 to 0.08 e higher than VASP's, and no other element's differed by more."}, "notes": ["A Bader charge is not an oxidation state: in a salt it's usually smaller, and in an alloy it also counts how the atoms share the space.", "Our own script averages the atoms' charges, and gives any maximum of the density on a bond between two like atoms of a non-metal or metalloid to those atoms.", "Electrons between the atoms, as in an electride, count as an atom's unless the density has a maximum there.", "The values leave out spin–orbit coupling.", "The remaining notes are on the crystal's structure and ground state.", "Tm is calculated as trivalent, with its 4f electrons held in the core, so their moment and levels are left out. Its PAW file is pslibrary's, regenerated with an added f projector that was set by agreement with VASP.", "The ground state's values with spin–orbit coupling are our DFT code's without it, plus the changes that VASP finds in r²SCAN, since our DFT code can't add it with our PAW files that hold 4f electrons in the core."], "caution": "The crystal's structure or ground state is in some doubt; see the notes after the results.", "structure": {"cell": {"a": 6.767, "b": 4.378, "c": 7.589}, "sites": [["Tm", "4c", 0.014, 0.25, 0.1995], ["Pt", "4c", 0.2741, 0.25, 0.9023], ["Ga", "4c", 0.1738, 0.25, 0.5755]], "relaxed_in": "r²SCAN", "starting_structure": "a calculated one from the Materials Project"}, "values": {"mean_charges_e": {"Tm": 1.69, "Pt": -1.81, "Ga": 0.12}, "mean_basin_volumes_Å3": {"Tm": 14.8, "Pt": 26.0, "Ga": 15.4}}, "ground_state": {"method": "r²SCAN", "program": "our DFT code", "energy_above_hull_meV_per_atom": 0, "magnetic_order_without_4f_moments": "none"}, "notes_on_the_results": {"notes": ["The remaining notes are on the crystal's structure and ground state.", "Learned potentials relaxed some other structures of this formula and put them higher, and DFT didn't calculate them, so one may still be lower."]}, "run_times": {"this_property": ["Our DFT code, r²SCAN single point with Bader charges (12 atoms, 400 k-points): 17 s on 16 vCPUs (AMD EPYC)."]}}